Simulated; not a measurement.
{"formula": "HfIrSn", "space_group": "P-62m", "property": "surface energy and work function", "of": {"face": "(1 1 -2 1)", "terminations": ["Ir, with Sn at 0.09 Å beneath it as cut", "2 Ir, with 2 Hf at 0.27 Å beneath it as cut"]}, "method": {"name": "r²SCAN on a slab", "program": "dft", "known_error": "In our r²SCAN tests, work functions were 0.2 eV too low on average and up to 0.7 (37 faces of 16 crystals), and five elements' mean surface energies within 21% of measurement; compounds' are untested."}, "notes": ["The surface stress is rough: in our test on one face of a metal, it went from 0.8 to 1.9 N/m with the mesh and the thickness.", "The cut breaks 13.7 Hf–Sn (3.08 to 3.15 Å), 10.7 Hf–Ir (2.88 to 2.91 Å), 7.6 Ir–Sn (2.69 to 2.71 Å) and 4.6 Hf–Hf (3.70 Å) bonds per nm², for the two new faces together.", "The slab's two sides differ, so its energy and stress are their means, and any pair of numbers is in the order of the terminations.", "The slab is bare and stoichiometric. A learned potential (PET-OMat) chose its cut and starting positions, from which r²SCAN relaxed it, with its middle held. A reconstruction may have been missed, and no other thickness was tried.", "The values leave out spin–orbit coupling.", "The remaining notes are on the crystal's structure and ground state.", "A real form can lie above another if it is made at high pressure or temperature. DFT can also misrank two forms, as r²SCAN puts rutile above anatase, and hcp Co above bcc."], "values": {"mean_surface_energy_J_per_m2": 1.38, "work_function_eV": [4.54, 4.24], "mean_tensile_surface_stress_averaged_over_directions_N_per_m": 2.5, "outer_atoms_move_out_from_slab_middle_A": [{"Ir": -0.17}, {"Ir": -0.37}]}, "structure": {"cell": {"a": 7.302, "c": 3.697}, "sites": [["Hf", "3f", 0.3945, 0, 0], ["Ir", "1a", 0, 0, 0], ["Ir", "2d", "1/3", "2/3", 0.5], ["Sn", "3g", 0.7326, 0, 0.5]], "relaxed_in": "r²SCAN", "starting_structure": "a calculated one from the Materials Project", "slab": {"atoms": 36, "thickness_A": 10.4, "surface_cell": {"a": 8.18, "b": 8.18, "gamma": 101.2}}}, "ground_state": {"method": "r²SCAN", "program": "dft", "energy_above_hull_meV_per_atom": 43, "magnetic_order": "none"}, "notes_on_the_results": {"notes": ["The remaining notes are on the crystal's structure and ground state.", "The crystal lies 43 meV per atom above another structure of this formula, one from OQMD in space group F-43m."]}, "run_times": {"this_property": ["The learned potential PET-OMat, first guess at the structure, which DFT may not use (9 atoms): 8 s on 4 vCPUs (AMD EPYC).", "The learned potential PET-OMat, screening and relaxations of candidate slabs, 3 runs (at most 112 atoms): from 32 s (1 face) to 5.5 min (11 faces) on 16 vCPUs (AMD EPYC), summing to 6.9 min.", "r²SCAN relaxation in a fixed cell, 3 runs (cell with vacuum): from 29 s (18 atoms, 50 k-points, 5 steps) to 2.3 min (36 atoms, 25 k-points, 8 steps) on 16 vCPUs (AMD EPYC), summing to 3.3 min.", "r²SCAN single point, 3 runs (cell with vacuum): from 26 s (27 atoms, 64 k-points) to 1.7 min (36 atoms, 49 k-points) on 16 vCPUs (AMD EPYC), summing to 2.7 min.", "r²SCAN single point, 3 runs (9 atoms): from 48 s (1,152 k-points) to 2.5 min (1,320 k-points) on 4 vCPUs (AMD EPYC), summing to 5.8 min.", "Together these used 3.9 vCPU-hours.", "These runs were for 3 cuts of its faces together."]}}